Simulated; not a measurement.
{"formula": "KOs(PO4)2", "space_group": "R-3", "property": "magnetic ground state among collinear orders", "method": {"name": "r²SCAN", "program": "dft", "known_error": "On insulators without a U in our tests, it told rightly whether a magnet has a net moment or is an antiferromagnet in 124 of 135, missed measured ordered moments by 0.4 μB on average, and gave an order to 9 of 22 that really have none. Its competing phases and elements may have used any of our builds. Put on one zero, their energies agreed within 0.13 meV per atom in nine of ten, but about one magnetic run in fifty ended in another state."}, "notes": ["The moments are spins alone, and a site's is that within a sphere whose radius is about 0.4 of its atom's shortest bond. That holds only a third to three quarters of a 4d or 5d ion's spin.", "A label such as O2 counts that element's sites, in the structure's order.", "The values with spin–orbit coupling rest on a further run, with no atom moved and the spins started along c. All the others leave it out.", "With spin–orbit coupling a gap in r²SCAN is usually too narrow, so it needn't be nearer the real one than the gap without.", "The magnetic orders were compared without spin–orbit coupling, which is strong on Os, and can change which is lowest."], "caution": "Some of these results are doubtful; see the notes after them.", "values": {"magnetic_order": "antiferromagnetic", "kind_of_order_is_decided_in_this_method": true, "net_moment_μB_per_formula_unit": 0.0, "site_moments_μB": {"Os": [1.34, -1.34], "O2": [0.09, -0.09]}, "with_spin_orbit": {"sizes_of_spin_moments_μB": {"Os": 1.29}}, "without_it_on_the_same_k_points": {"sizes_of_spin_moments_μB": {"Os": 1.34}}, "list_of_orders": [{"order": "spins opposed in 2/3 of the Os–Os pairs at 4.78 Å and 2/3 at 8.87 Å", "energy_meV_per_magnetic_atom": -19.1}, {"order": "the ground state's order (spins opposed in 2/3 of the Os–Os pairs at 4.78 Å and 1/3 at 8.87 Å)", "energy_meV_per_magnetic_atom": -19.1}, {"order": "spins opposed in none of the Os–Os pairs at 4.78 Å and all at 8.87 Å", "energy_meV_per_magnetic_atom": 0.0}, {"order": "parallel spins", "energy_meV_per_magnetic_atom": 0}]}, "structure": {"cell": {"a": 4.792, "c": 25.224}, "sites": [["K", "3a", 0, 0, 0], ["Os", "3b", 0, 0, 0.5], ["P", "6c", 0, 0, 0.235], ["O", "6c", 0, 0, 0.2937], ["O", "18f", 0.016, 0.3819, 0.8786]], "relaxed_in": "r²SCAN", "starting_structure": "a calculated one, made by putting other elements into a structure from the Materials Project or the Crystallography Open Database and relaxing it with the learned potential PET-OMat"}, "ground_state": {"method": "r²SCAN", "program": "dft", "energy_above_hull_meV_per_atom": 9}, "notes_on_the_results": {"notes": ["By their coarse meshes of k-points, the list's energies can be several meV off.", "Spins are opposed in 2/3 of the Os–Os pairs at 4.79 Å. The spins form alternating (101) layers, 4.1 Å apart.", "This is the lowest state found from five collinear starts. The list's distances and energies, per Os, are from rougher runs with fewer k-points, on the structure relaxed from parallel spins. With the two compared states relaxed and with the full k-points, this state lies 20 meV per Os below parallel spins. The list leaves out the state without moments, which lies at +823.", "By our own fit to the orders' energies, the Os–Os pairs at 4.78 Å favour opposed spins, yet this order has 1/3 of them parallel. So a non-collinear order, which this search leaves out, is likely to be lower.", "Without a U, the gap in r²SCAN of a compound with moments on an open d shell can be several times too narrow."]}}